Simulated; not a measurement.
{"formula": "BaGa2Sb2", "space_group": "Pnma", "property": "effective masses", "method": {"name": "r²SCAN+rVV10 without spin–orbit coupling or phonons, as the bare bands' conductivity masses, averaged over each edge's carriers at 300 K", "program": "The DFT code and BoltzTraP2 26.3.1"}, "notes": ["A carrier's mass is the harmonic mean over directions.", "The distance to the next band is the least at one k-point, among the states within 0.1 eV of the edge.", "Spin–orbit coupling on its heavy atoms can change the masses markedly.", "Coordinates of k are in the reciprocal axes of the conventional cell."], "caution": "Some of these results are doubtful; see the notes after them.", "values": {"electron_mass_mₑ": 0.35, "electron_masses_by_direction_mₑ": {"along b": 0.18, "along a": 0.45, "along c": 1.8}, "electron_density_of_states_mass_mₑ": 0.71, "effective_density_of_conduction_states_at_300_K_per_cm3": 1.5e+19, "conduction_bottom_at": "Γ", "distance_to_the_next_conduction_band_eV": 0.0, "hole_mass_mₑ": 0.45, "hole_masses_by_direction_mₑ": {"along b": 0.26, "along a": 0.55, "along c": 1.1}, "hole_density_of_states_mass_mₑ": 1.5, "effective_density_of_valence_states_at_300_K_per_cm3": 4.4e+19, "valence_top_at": "near k = (0.03, 0.08, 0.14)", "distance_to_the_next_valence_band_eV": 0.0}, "structure": {"cell": {"a": 25.543, "b": 4.437, "c": 10.262}, "sites": [["Ba", "4c", 0.0382, 0.25, 0.2198], ["Ba", "4c", 0.2926, 0.25, 0.9492], ["Ga", "4c", 0.0349, 0.25, 0.6036], ["Ga", "4c", 0.0791, 0.25, 0.8214], ["Ga", "4c", 0.2848, 0.25, 0.2972], ["Ga", "4c", 0.3181, 0.25, 0.5314], ["Sb", "4c", 0.171, 0.25, 0.6995], ["Sb", "4c", 0.1857, 0.25, 0.1854], ["Sb", "4c", 0.4212, 0.25, 0.4725], ["Sb", "4c", 0.4302, 0.25, 0.9797]], "relaxed_in": "r²SCAN+rVV10", "starting_structure": "a measured one from the Crystallography Open Database"}, "ground_state": {"method": "r²SCAN+rVV10", "program": "dft", "energy_above_hull_meV_per_atom": 0, "magnetic_order": "none"}, "notes_on_the_results": {"notes": ["The gap of these bands, 0.24 eV, is well under HSE06's, 0.43, so a light band's mass is probably too light.", "The remaining notes are on the crystal's structure and ground state.", "Learned potentials relaxed some other structures of this formula and put them higher, and DFT didn't calculate them, so one may still be lower.", "The ground state's band edges weren't searched for again with spin–orbit coupling, so its gap with that may be too wide.", "In r²SCAN+rVV10, a gap as narrow as this crystal's is often half the real one, or less."], "on_the_method": {"known_error": "These bands' gap is far from HSE06's, which our tests don't cover, and a light band's mass can then be off by a factor of two or more."}}, "run_times": {"this_property": ["r²SCAN+rVV10 single point with band energies, 7 runs (40 atoms, 20 k-points): from 18 s (bands at 1 k-point) to 5.8 min (bands at 320 k-points) on 16 vCPUs (AMD EPYC), summing to 22 min.", "BoltzTraP2, band interpolation and Boltzmann transport (40 atoms, 10 bands, 433 irreducible k-points): 5 s on 4 vCPUs (AMD EPYC).", "Together these used 5.7 vCPU-hours."]}}